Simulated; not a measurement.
{"material": "amorphous SiO₂/largely crystalline HfO₂ with an oxide layer of 50% In and 50% Mo", "family": "dipole layers between amorphous silica and largely crystalline hafnia", "design": {"dopant": "Mo", "codopant": "In", "share": 50}, "added_cations_1e14_per_cm2": {"In": 3.63, "Mo": 3.63}, "method": "Learned potentials made this structure. NEP89 quenched the two films, and PET-MAD relaxed them, and then, with every mass set to 25 u, melted the middle of the stack at 5000 K, held it at 3200 K for 4.5 ps, cooled it to 1400 K in 9 ps and then to 100 K, and relaxed it. r²SCAN at 500 eV (PAW, Γ point, dipole correction) then relaxed it for up to 12 steps, towards 0.12 eV/Å. Atoms tagged 0 stayed where the potentials put them, and those tagged 2 moved as one body. The undoped stacks' and crystalline oxides' values were calculated beforehand in the DFT code, with the same PAW files. A threshold shift is the vacuum step of a blank, which is the same stack with a layer of HfO₂, less this stack's.", "check_against_measurements": "This method missed its check: for six elements, differences between mean shifts were 0.32 V off, where 0.25 was allowed and predicting no change gives 0.44. That supports a large change's direction, and not its size. The other quantities are unchecked. No measured shift was compared for In. No measured shift was compared for Mo.", "limits": "There is no silicon channel, gate metal or fixed charge, and the layer was put at the interface by hand. The potentials have no explicit long-range electrostatics. PET-MAD's energies favour large dipoles more than r²SCAN's do, so it probably exaggerates differences between layers. The slab's free faces can set its gap. The melt's height is fixed by an assumed volume for each oxide, which the added thickness mostly repeats.", "note": "This is one small glass. Its step scatters from glass to glass by 0.6 to 1.2 V, depending on the layer, so only the mean of many is a prediction. A state's shares are as the DFT code divides it among the atoms, and another division would give other shares.", "zero_of_the_shifts": "The blank only adds HfO₂ to HfO₂, which should shift nothing, yet its vacuum step lies 0.26 ± 0.05 V from that of the stack with no layer, for an unknown cause. So the zero of these shifts is unsure by about that much, and those from the blank were mostly more negative than the measured ones. This layer's mean shift is negative from the blank and positive from the stack with no layer, so the calculation doesn't show which way it moves a threshold.", "threshold_shift_of_all_cells_V": {"mean": -0.236, "standard_error": 0.079, "cells": 126, "mean_from_the_stack_with_no_layer": 0.022}, "r2SCAN": {"vacuum_step_hafnia_less_silica_eV": -1.194, "slab_gap_eV": 2.554, "highest_filled_state_shares": {"Si": 0.0, "O": 0.92, "Hf": 0.04, "Mo": 0.0, "In": 0.03}, "lowest_empty_state_shares": {"Si": 0.01, "O": 0.4, "Hf": 0.02, "Mo": 0.57, "In": 0.0}, "threshold_shift_V": -0.433, "largest_force_left_eV_per_angstrom": 0.113, "dopants": {"In": {"effective_coordination_number": 5.02, "oxygen_bond_angstrom": 2.115, "share_of_its_oxygens_on_Si": 0.11, "share_of_its_oxygens_on_Hf": 0.67}, "Mo": {"effective_coordination_number": 3.97, "oxygen_bond_angstrom": 1.78, "share_of_its_oxygens_on_Si": 0.19, "share_of_its_oxygens_on_Hf": 0.31}}, "Si_O_Si_bridges": 45, "oxygens_on_one_Si": 6, "O_O_bonds": 0}, "structure_from_the_learned_potentials": {"cell_angstrom": [10.5, 10.5, 30.0], "elements": "Si Si O O Si O O Si O Si Si Si O O O O Si Si O O O O Si O O O O O Si O Si O O O O O Si O Si O Si O O O O O O O O O Si O Si Si Si Si O Si O O O O O Si Si O O O O O O Si O O O O O O Hf O O O O O Hf O O Hf O Hf O O Hf O O O Hf Hf O Hf Hf O O Hf O O O O Hf Hf O Hf Hf Hf O O O O Hf O O O O O O O Hf O Hf Hf O O Hf O O O O Hf Hf Hf O Hf O O O O O O O O Mo Mo Mo O O In O In O O O O O O In In O Mo O O", "tags": "10011110111001011101001010100101101010011100011111101000111000010011101011221221211222222111112112122221121222212121111222111111212221212121112211111111111111111111111111", "positions_angstrom": [[6.07, 3.58, 13.657], [10.06, 7.42, 6.369], [2.42, 7.739, 7.508], [3.702, 8.068, 9.804], [0.427, 9.97, 13.701], [0.585, 3.346, 9.572], [6.127, 5.627, 10.254], [6.4, 3.985, 6.916], [5.204, 0.132, 10.605], [2.328, 1.987, 13.22], [7.854, 2.326, 11.553], [7.18, 6.887, 6.063], [9.618, 8.591, 7.421], [5.496, 7.63, 17.627], [2.889, 2.609, 8.432], [0.59, 9.432, 9.714], [0.348, 3.416, 11.173], [7.32, 4.654, 9.699], [6.654, 5.325, 5.973], [0.343, 5.003, 11.552], [2.307, 5.9, 5.712], [6.117, 7.909, 5.332], [4.845, 5.165, 11.169], [0.992, 3.598, 6.906], [4.012, 4.254, 10.117], [8.722, 7.001, 5.503], [9.801, 7.481, 10.81], [6.251, 1.048, 8.479], [8.091, 9.01, 7.786], [7.128, 4.766, 14.142], [3.432, 8.661, 8.358], [10.406, 9.661, 12.201], [1.424, 0.736, 13.716], [0.709, 1.144, 8.353], [5.187, 4.278, 12.478], [4.889, 4.062, 7.485], [9.586, 5.993, 11.346], [2.571, 5.163, 8.186], [4.986, 8.916, 5.957], [1.722, 7.762, 11.505], [1.59, 0.118, 9.29], [1.075, 8.646, 14.26], [0.806, 8.001, 5.465], [0.138, 6.085, 7.13], [6.625, 2.439, 6.334], [3.756, 9.201, 12.151], [7.668, 0.86, 10.916], [9.016, 6.14, 12.883], [7.094, 3.275, 10.492], [8.681, 5.321, 10.206], [3.325, 7.849, 11.354], [2.778, 10.134, 8.35], [0.402, 8.61, 11.086], [1.266, 2.675, 8.24], [3.678, 4.028, 8.552], [6.469, 0.862, 6.855], [4.044, 6.461, 11.755], [3.83, 0.198, 11.477], [7.074, 2.47, 12.979], [7.447, 4.266, 8.115], [7.717, 10.283, 6.798], [4.834, 8.659, 7.564], [3.55, 8.438, 5.271], [6.649, 0.219, 9.826], [1.484, 5.181, 6.96], [7.299, 7.582, 7.548], [9.431, 2.724, 11.63], [7.542, 9.452, 9.271], [9.627, 10.462, 14.602], [5.354, 0.035, 5.93], [3.739, 1.359, 12.626], [2.321, 7.546, 5.893], [10.333, 7.878, 20.676], [7.868, 4.364, 20.933], [3.667, 4.298, 24.678], [6.112, 7.792, 24.726], [7.847, 0.908, 21.088], [6.432, 6.04, 22.914], [7.548, 0.793, 23.194], [10.43, 4.316, 20.959], [3.711, 6.037, 22.718], [0.318, 2.694, 19.056], [8.7, 8.157, 18.618], [8.965, 9.54, 22.717], [7.549, 4.292, 23.2], [8.919, 7.793, 24.675], [3.666, 0.793, 24.669], [2.3, 7.79, 23.196], [6.107, 0.788, 24.719], [9.265, 5.867, 20.612], [2.314, 9.484, 19.096], [3.111, 6.021, 15.691], [3.781, 9.634, 20.552], [3.139, 2.144, 18.822], [8.913, 0.795, 24.67], [2.481, 0.802, 21.093], [9.43, 6.766, 17.38], [10.213, 6.04, 24.303], [8.327, 7.148, 15.604], [2.3, 4.292, 23.2], [4.965, 9.538, 24.297], [6.43, 2.543, 22.912], [1.185, 9.541, 22.916], [4.195, 2.838, 16.67], [5.052, 0.694, 20.844], [6.111, 4.288, 24.729], [4.843, 10.24, 18.553], [8.959, 2.546, 22.718], [4.962, 6.039, 24.305], [2.297, 0.792, 23.198], [3.71, 2.548, 22.719], [6.64, 4.12, 18.978], [7.552, 7.79, 23.199], [9.361, 2.54, 20.545], [1.181, 6.04, 22.909], [7.989, 2.566, 19.087], [0.079, 5.916, 18.903], [7.769, 7.575, 21.07], [6.483, 1.071, 19.453], [8.917, 4.298, 24.675], [3.713, 9.538, 22.713], [1.18, 2.541, 22.908], [10.145, 0.46, 20.143], [7.963, 5.766, 18.594], [5.76, 2.443, 17.858], [5.661, 5.746, 19.78], [6.733, 7.587, 19.296], [0.228, 5.84, 15.931], [10.212, 9.54, 24.305], [3.941, 6.236, 20.627], [0.862, 7.788, 24.725], [0.856, 0.792, 24.727], [4.962, 2.541, 24.304], [9.968, 2.788, 15.647], [0.86, 4.288, 24.726], [2.58, 7.814, 21.092], [3.669, 7.791, 24.668], [8.896, 9.462, 20.516], [10.211, 2.541, 24.302], [1.31, 7.724, 19.344], [5.631, 3.057, 20.303], [3.822, 2.408, 20.661], [6.436, 9.539, 22.906], [8.959, 6.043, 22.717], [2.46, 3.853, 17.139], [0.619, 0.543, 17.025], [5.25, 3.118, 14.948], [3.532, 8.384, 16.317], [2.521, 2.985, 14.478], [5.172, 4.887, 17.238], [4.696, 6.45, 16.447], [7.65, 6.538, 14.06], [4.53, 9.855, 16.811], [5.707, 6.611, 15.08], [5.02, 8.05, 20.426], [1.609, 7.499, 15.761], [7.107, 9.66, 19.487], [1.16, 4.07, 15.568], [2.441, 0.51, 10.637], [1.54, 2.769, 12.031], [5.987, 9.856, 15.98], [2.909, 4.313, 20.894], [6.882, 7.721, 13.152], [8.312, 0.857, 17.004], [1.392, 0.898, 19.017], [1.588, 4.307, 19.079], [2.719, 6.247, 19.012], [9.727, 1.067, 16.096], [0.554, 8.05, 17.459], [3.705, 0.864, 16.294]]}, "structure_after_r2SCAN": {"cell_angstrom": [10.5, 10.5, 30.0], "elements": "Si Si O O Si O O Si O Si Si Si O O O O Si Si O O O O Si O O O O O Si O Si O O O O O Si O Si O Si O O O O O O O O O Si O Si Si Si Si O Si O O O O O Si Si O O O O O O Si O O O O O O Hf O O O O O Hf O O Hf O Hf O O Hf O O O Hf Hf O Hf Hf O O Hf O O O O Hf Hf O Hf Hf Hf O O O O Hf O O O O O O O Hf O Hf Hf O O Hf O O O O Hf Hf Hf O Hf O O O O O O O O Mo Mo Mo O O In O In O O O O O O In In O Mo O O", "tags": "10011110111001011101001010100101101010011100011111101000111000010011101011221221211222222111112112122221121222212121111222111111212221212121112211111111111111111111111111", "positions_angstrom": [[6.15, 3.567, 13.607], [10.06, 7.42, 6.369], [2.42, 7.739, 7.508], [3.717, 8.057, 9.793], [0.444, 10.001, 13.62], [0.564, 3.365, 9.535], [6.141, 5.628, 10.236], [6.4, 3.985, 6.916], [5.223, 0.106, 10.59], [2.366, 1.992, 13.135], [7.899, 2.315, 11.521], [7.18, 6.887, 6.063], [9.618, 8.591, 7.421], [5.67, 7.599, 17.451], [2.889, 2.609, 8.432], [0.593, 9.413, 9.665], [0.375, 3.428, 11.139], [7.336, 4.656, 9.693], [6.654, 5.325, 5.973], [0.397, 5.016, 11.502], [2.307, 5.9, 5.712], [6.117, 7.909, 5.332], [4.866, 5.161, 11.157], [0.992, 3.598, 6.906], [4.027, 4.248, 10.111], [8.722, 7.001, 5.503], [9.812, 7.48, 10.768], [6.251, 1.048, 8.479], [8.091, 9.01, 7.786], [7.231, 4.728, 14.076], [3.432, 8.661, 8.358], [10.4, 9.69, 12.13], [1.422, 0.777, 13.64], [0.709, 1.144, 8.353], [5.248, 4.275, 12.447], [4.889, 4.062, 7.485], [9.626, 5.991, 11.308], [2.571, 5.163, 8.186], [4.986, 8.916, 5.957], [1.73, 7.772, 11.474], [1.586, 0.11, 9.281], [1.125, 8.68, 14.137], [0.806, 8.001, 5.465], [0.138, 6.085, 7.13], [6.625, 2.439, 6.334], [3.786, 9.175, 12.144], [7.707, 0.854, 10.876], [9.073, 6.122, 12.842], [7.127, 3.273, 10.48], [8.706, 5.311, 10.189], [3.335, 7.835, 11.339], [2.778, 10.134, 8.35], [0.407, 8.61, 11.045], [1.266, 2.675, 8.24], [3.678, 4.028, 8.552], [6.469, 0.862, 6.855], [4.045, 6.443, 11.744], [3.85, 0.165, 11.458], [7.126, 2.432, 12.942], [7.447, 4.266, 8.115], [7.717, 10.283, 6.798], [4.834, 8.659, 7.564], [3.55, 8.438, 5.271], [6.663, 0.21, 9.817], [1.484, 5.181, 6.96], [7.299, 7.582, 7.548], [9.472, 2.727, 11.614], [7.543, 9.439, 9.266], [9.657, 10.47, 14.551], [5.354, 0.035, 5.93], [3.776, 1.342, 12.581], [2.321, 7.546, 5.893], [10.604, 7.86, 20.445], [8.147, 4.348, 20.735], [3.957, 4.273, 24.456], [6.402, 7.768, 24.504], [8.138, 0.909, 20.854], [6.722, 6.016, 22.692], [7.839, 0.768, 22.972], [10.716, 4.314, 20.727], [4.001, 6.013, 22.496], [0.617, 2.629, 18.911], [8.941, 8.178, 18.411], [9.256, 9.515, 22.495], [7.84, 4.267, 22.978], [9.21, 7.768, 24.453], [3.956, 0.769, 24.447], [2.591, 7.765, 22.974], [6.397, 0.763, 24.497], [9.519, 5.859, 20.403], [2.62, 9.457, 18.856], [3.212, 5.962, 15.583], [4.08, 9.617, 20.33], [3.478, 2.058, 18.587], [9.204, 0.77, 24.448], [2.771, 0.781, 20.865], [9.635, 6.779, 17.18], [10.504, 6.016, 24.081], [8.41, 7.168, 15.49], [2.591, 4.267, 22.978], [5.256, 9.514, 24.076], [6.721, 2.518, 22.69], [1.476, 9.516, 22.694], [4.333, 2.777, 16.622], [5.339, 0.672, 20.585], [6.401, 4.263, 24.508], [5.148, 10.205, 18.292], [9.25, 2.521, 22.496], [5.253, 6.014, 24.084], [2.587, 0.768, 22.976], [4.0, 2.524, 22.497], [6.901, 4.106, 18.776], [7.842, 7.765, 22.977], [9.629, 2.503, 20.338], [1.472, 6.015, 22.687], [8.29, 2.598, 18.868], [0.326, 5.918, 18.686], [8.042, 7.539, 20.848], [6.791, 1.053, 19.19], [9.208, 4.273, 24.454], [4.004, 9.513, 22.491], [1.47, 2.516, 22.686], [10.431, 0.405, 19.936], [8.211, 5.765, 18.388], [6.032, 2.439, 17.661], [5.937, 5.728, 19.606], [6.978, 7.578, 19.085], [0.358, 5.851, 15.713], [10.503, 9.515, 24.083], [4.207, 6.224, 20.407], [1.152, 7.764, 24.504], [1.147, 0.768, 24.505], [5.253, 2.516, 24.082], [10.043, 2.759, 15.672], [1.151, 4.264, 24.504], [2.843, 7.79, 20.868], [3.96, 7.767, 24.446], [9.161, 9.429, 20.296], [10.502, 2.516, 24.08], [1.582, 7.713, 19.115], [5.923, 3.024, 20.102], [4.12, 2.385, 20.443], [6.727, 9.514, 22.684], [9.25, 6.018, 22.495], [2.58, 3.802, 17.033], [0.757, 0.496, 16.886], [5.326, 3.092, 14.879], [3.706, 8.327, 16.128], [2.587, 3.0, 14.365], [5.273, 4.85, 17.146], [4.79, 6.399, 16.348], [7.682, 6.527, 13.985], [4.745, 9.801, 16.584], [5.793, 6.528, 14.963], [5.284, 8.024, 20.229], [1.782, 7.487, 15.544], [7.341, 9.623, 19.336], [1.256, 4.048, 15.486], [2.443, 0.457, 10.636], [1.596, 2.766, 11.931], [6.166, 9.793, 15.693], [3.183, 4.288, 20.667], [6.925, 7.681, 13.027], [8.439, 0.739, 17.049], [1.678, 0.852, 18.819], [1.776, 4.323, 18.952], [3.011, 6.256, 18.764], [9.808, 1.027, 16.07], [0.782, 8.048, 17.262], [3.891, 0.802, 16.099]]}, "run_times": ["melt and quench of 2 cells with the learned potential PET-MAD, 64 runs (170 atoms): 1,964 to 9,350 s each on 4 vCPUs (AMD EPYC, Intel Xeon).", "r²SCAN relaxation, 128 runs (170 atoms): 116 to 1,309 s each on 16 vCPUs (AMD EPYC, Intel Xeon).", "HSE06 single point, 4 runs (170 atoms): 805 to 995 s each on 16 vCPUs (Intel Xeon)."]}